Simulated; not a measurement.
{"formula": "CuPaS3", "space_group": "Cmcm", "property": "refractive index and optical absorption", "method": {"name": "r²SCAN by independent particles, moved to HSE06's gap, without excitons, local fields, phonons or spin–orbit coupling", "program": "dft", "known_error": "In our tests on 54 crystals with direct gaps over 1.2 eV, it missed the refractive index measured below the gap by 3% on average, while Abbe numbers were about a quarter too high, and absorption near the edge was often only half the measured."}, "notes": ["The onsets share the error of HSE06's gap. In our three tests on gaps that end in an empty f level, HSE06 without spin–orbit coupling lay 0 to 1.1 eV above the measured optical gap.", "The remaining notes are on the crystal's structure and ground state.", "Few compounds of Pa have been made, so a missing competing phase is likelier than usual.", "The ground state's two gaps alone don't show whether spin–orbit coupling has inverted the bands.", "r²SCAN puts Cu's and Ag's filled d levels too high, so such a compound's gap is typically 0.6 to 1.1 eV too narrow, and can close.", "With spin–orbit coupling a gap in r²SCAN is usually too narrow, unless the bands are inverted, so it needn't be nearer the real one than the gap without."], "caution": "Some of these results are doubtful; see the notes after them.", "values": {"refractive_index_at_long_wavelengths": 3.46, "electronic_permittivity": 12.0, "refractive_index_at_589_nm": 4.52, "refractive_index_at_589_nm_by_polarisation": {"along a": 4.77, "along b": 4.71, "along c": 4.03}, "birefringence_at_long_wavelengths": 0.131, "birefringence_at_589_nm": 0.741, "abbe_number": null, "onset_of_direct_absorption_at_1_per_μm_eV": 1.1, "onset_above_band_gap_eV": 0.2, "onset_of_direct_absorption_at_10_per_μm_eV": 1.91, "direct_absorption_at_589_nm_per_μm": 25, "efficiency_of_an_ideal_solar_cell_0.5_μm_thick_by_direct_absorption_percent": 24.4}, "structure": {"cell": {"a": 3.77, "b": 12.471, "c": 8.553}, "sites": [["Cu", "4c", 0, 0.0199, 0.25], ["Pa", "4c", 0, 0.7624, 0.25], ["S", "4c", 0, 0.4176, 0.25], ["S", "8f", 0, 0.1575, 0.07]], "relaxed_in": "r²SCAN", "starting_structure": "a guess, made by putting other elements into another crystal's structure, and relaxing or resizing it with learned potentials"}, "ground_state": {"method": "r²SCAN", "program": "dft", "energy_above_hull_meV_per_atom": 0, "magnetic_order": "none"}, "notes_on_the_results": {"notes": ["Every transition is moved up by 0.68 eV, which makes the least direct gap 1.09 eV, as in HSE06. The band gap in HSE06 is 0.90 eV, and without phonons nothing is absorbed between the two.", "The transition across r²SCAN's least direct gap, at Γ, is weak: its Kane energy 2|p|²/m is 0.45 eV, as a mean over polarisations (0.00 along a, 0.00 along b and 1.4 along c). The first transition at that point whose mean Kane energy is 1 eV or more lies 1.80 eV higher.", "Some polarisation reaches 1 per μm at 1.09 eV, and at 1.50 eV all of them do, a spread of 0.41 eV. By axis, it is first reached at 1.30 eV along a, 1.50 eV along b and 1.09 eV along c.", "Up to 8 eV, the mean ε₂, smoothed by 0.1 eV, has a peak of 19 at 2.5 eV.", "Light of 589 nm lies above the direct gap, so the index there is the real part of a complex one, which we haven't tested and which can change fast with the wavelength. The mean index doesn't rise from 656 nm to 486, where it is 4.52 and 3.73, so it has no Abbe number.", "Sunlight (AM1.5G) offers 52.1 mA/cm² above the band gap of 0.90 eV, of which a film 500 nm thick on a mirror, with no reflection at its front, absorbs 43.4 by direct transitions. With only the radiative loss of a perfect absorber with that gap, a film's efficiency would be 24.4%. That is as uncertain as the absorption near the edge.", "The shift exceeds the gap that it corrects, so the strength of the absorption near the edge is uncertain. If p, d or f levels of Pa form a band edge, spin–orbit coupling mixes them, which can brighten a weak or forbidden transition, though not one that parity forbids, and can shrink the spread between polarisations. r²SCAN misplaces the f levels of Pa, so the transitions from or to them are unreliable.", "Spin–orbit coupling, which is left out, narrows the least direct gap by 0.12 eV, and may move the onsets by as much.", "The remaining notes are on the crystal's structure and ground state.", "Learned potentials relaxed some other structures of this formula and put them higher, and DFT didn't calculate them, so one may still be lower."]}, "run_times": {"this_property": ["HSE06 single point with band energies (10 atoms, 96 k-points, bands at 3 k-points): 91 s on 16 vCPUs (AMD EPYC).", "HSE06 single point (10 atoms, 96 k-points): 64 s on 16 vCPUs (AMD EPYC).", "r²SCAN single point with independent-particle optics (10 atoms, 160 k-points, 40-point k-mesh for the optics, 114 bands, k·p interpolation between the k-points): 51 s on 4 vCPUs (AMD EPYC).", "r²SCAN single point with independent-particle optics (10 atoms, 160 k-points, 1 k-point for the optics, 37 empty bands): 21 s on 4 vCPUs (AMD EPYC).", "Together these used 46 vCPU-minutes."]}}